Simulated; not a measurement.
{"series": "The ions of IrH₂₋ₙFₙ, in the gas", "what_changes": "the number of H ligands that F replaces, n", "about": "These values are gathered from the members' own records, and the series may have further members that aren't given here. A pair of members is compared in the methods that have both. The methods disagree on it if two put it in opposite orders, each by more than any stated margin, and it's otherwise too close to tell if one is within that margin. Signs are counted likewise. A percentage is null where the mean size is within the margin. Agreement between methods doesn't show that they're right.", "quantities": [{"quantity": "the vertical ionisation energy, in eV", "methods_and_checks": ["Single points in PySCF, in a triple-zeta basis with diffuse functions (quadruple zeta for CCSD(T)), on ωB97X-D3(BJ) structures, with a shared spin–orbit shift and, unless the value is vertical, zero-point energy. A member may never have been made. The check that follows covers only the members that are marked as within it. On 24 measured vertical ionisation energies of transition metals' compounds (d⁰ and d¹⁰ halides and oxides, metallocenes and two carbonyls), ωB97M-V is off by a mean of 0.22 eV (2.3%), which passes the limit of 5% that was set beforehand, as do its trends."], "members": [{"member": "IrH2", "ωB97M-V": 8.82, "PBE0-D3(BJ)": 8.82, "r²SCAN-D4": 8.84, "B2GP-PLYP-D3(BJ)": 8.87, "CCSD(T)": 8.83}, {"member": "IrHF", "note": "The quartet of IrHF lies too close to its doublet to be sure of its spin.", "ωB97M-V": 9.54, "PBE0-D3(BJ)": 9.5, "r²SCAN-D4": 9.44, "B2GP-PLYP-D3(BJ)": 9.57, "CCSD(T)": 9.53}, {"member": "IrF2", "ωB97M-V": 10.76, "PBE0-D3(BJ)": 10.53, "r²SCAN-D4": 10.16, "B2GP-PLYP-D3(BJ)": 10.62, "CCSD(T)": 10.57}], "agreement": {"margin": 0.05, "all methods": {"on_each_member's_sign": {"agree": 3, "disagree": 0}, "on_each_pair's_order": {"agree": 3, "disagree": 0}}, "PBE0-D3(BJ) against ωB97M-V": {"on_each_member's_sign": {"agree": 3, "disagree": 0}, "on_each_pair's_order": {"agree": 3, "disagree": 0}, "mean_difference": -0.09, "mean_absolute_difference_as_percent_of_the_mean_size": 0.9, "mean_absolute_difference_in_changes_between_members_as_percent_of_their_mean_size": 11.9}, "r²SCAN-D4 against ωB97M-V": {"on_each_member's_sign": {"agree": 3, "disagree": 0}, "on_each_pair's_order": {"agree": 3, "disagree": 0}, "mean_difference": -0.227, "mean_absolute_difference_as_percent_of_the_mean_size": 2.5, "mean_absolute_difference_in_changes_between_members_as_percent_of_their_mean_size": 32.0}, "B2GP-PLYP-D3(BJ) against ωB97M-V": {"on_each_member's_sign": {"agree": 3, "disagree": 0}, "on_each_pair's_order": {"agree": 3, "disagree": 0}, "mean_difference": -0.02, "mean_absolute_difference_as_percent_of_the_mean_size": 0.8, "mean_absolute_difference_in_changes_between_members_as_percent_of_their_mean_size": 9.8}, "CCSD(T) against ωB97M-V": {"on_each_member's_sign": {"agree": 3, "disagree": 0}, "on_each_pair's_order": {"agree": 3, "disagree": 0}, "mean_difference": -0.0633, "mean_absolute_difference_as_percent_of_the_mean_size": 0.7, "mean_absolute_difference_in_changes_between_members_as_percent_of_their_mean_size": 10.3}}}, {"quantity": "the adiabatic ionisation energy, in eV", "methods_and_checks": ["Single points in PySCF, in a triple-zeta basis with diffuse functions (quadruple zeta for CCSD(T)), on ωB97X-D3(BJ) structures, with a shared spin–orbit shift and, unless the value is vertical, zero-point energy. A member may never have been made. Each ion has the lowest form that any start reached. Other isomers weren't searched for, and may lie lower. The check that follows covers only the members that are marked as within it. On 23 measured adiabatic ionisation energies of transition metals' compounds (small oxides, carbonyls, Cp compounds and three monofluorides), ωB97M-V is off by a mean of 0.22 eV (2.9%), which passes the limit of 5% that was set beforehand, as do its trends."], "members": [{"member": "IrH2", "ωB97M-V": 8.74, "PBE0-D3(BJ)": 8.77, "r²SCAN-D4": 8.8, "B2GP-PLYP-D3(BJ)": 8.8, "CCSD(T)": 8.78}, {"member": "IrHF", "note": "The quartet of IrHF lies too close to its doublet to be sure of its spin.", "ωB97M-V": 9.39, "PBE0-D3(BJ)": 9.34, "r²SCAN-D4": 9.3, "B2GP-PLYP-D3(BJ)": 9.42, "CCSD(T)": 9.4}, {"member": "IrF2", "ωB97M-V": 10.7, "PBE0-D3(BJ)": 10.46, "r²SCAN-D4": 10.11, "B2GP-PLYP-D3(BJ)": 10.56, "CCSD(T)": 10.53}], "agreement": {"margin": 0.05, "all methods": {"on_each_member's_sign": {"agree": 3, "disagree": 0}, "on_each_pair's_order": {"agree": 3, "disagree": 0}}, "PBE0-D3(BJ) against ωB97M-V": {"on_each_member's_sign": {"agree": 3, "disagree": 0}, "on_each_pair's_order": {"agree": 3, "disagree": 0}, "mean_difference": -0.0867, "mean_absolute_difference_as_percent_of_the_mean_size": 1.1, "mean_absolute_difference_in_changes_between_members_as_percent_of_their_mean_size": 13.8}, "r²SCAN-D4 against ωB97M-V": {"on_each_member's_sign": {"agree": 3, "disagree": 0}, "on_each_pair's_order": {"agree": 3, "disagree": 0}, "mean_difference": -0.207, "mean_absolute_difference_as_percent_of_the_mean_size": 2.6, "mean_absolute_difference_in_changes_between_members_as_percent_of_their_mean_size": 33.2}, "B2GP-PLYP-D3(BJ) against ωB97M-V": {"on_each_member's_sign": {"agree": 3, "disagree": 0}, "on_each_pair's_order": {"agree": 3, "disagree": 0}, "mean_difference": -0.0167, "mean_absolute_difference_as_percent_of_the_mean_size": 0.8, "mean_absolute_difference_in_changes_between_members_as_percent_of_their_mean_size": 10.2}, "CCSD(T) against ωB97M-V": {"on_each_member's_sign": {"agree": 3, "disagree": 0}, "on_each_pair's_order": {"agree": 3, "disagree": 0}, "mean_difference": -0.04, "mean_absolute_difference_as_percent_of_the_mean_size": 0.8, "mean_absolute_difference_in_changes_between_members_as_percent_of_their_mean_size": 10.7}}}, {"quantity": "the adiabatic electron affinity, in eV", "methods_and_checks": ["Single points in PySCF, in a triple-zeta basis with diffuse functions (quadruple zeta for CCSD(T)), on ωB97X-D3(BJ) structures, with a shared spin–orbit shift and, unless the value is vertical, zero-point energy. A member may never have been made. Each ion has the lowest form that any start reached. Other isomers weren't searched for, and may lie lower. The check that follows covers only the members that are marked as within it. On 36 measured adiabatic electron affinities of transition metals' compounds (mostly oxides and carbonyls, with only two halides), ωB97M-V is off by a mean of 0.20 eV (9.8%), which passes the limit of 12% that was set beforehand, as do its trends."], "members": [{"member": "IrH2", "note": "The methods disagree on the spin of IrH2⁻: the triplet is lower in ωB97M-V, by up to 0.03 eV. The relaxed IrH2⁻ is taken as the singlet in every method.", "ωB97M-V": 0.74, "PBE0-D3(BJ)": 0.82, "r²SCAN-D4": 0.91, "B2GP-PLYP-D3(BJ)": 1.02, "CCSD(T)": 1.07}, {"member": "IrHF", "note": "The quartet of IrHF lies too close to its doublet to be sure of its spin.", "ωB97M-V": 2.57, "PBE0-D3(BJ)": 2.51, "r²SCAN-D4": 2.59, "B2GP-PLYP-D3(BJ)": 2.63, "CCSD(T)": 2.64}, {"member": "IrF2", "note": "In r²SCAN-D4 the adiabatic affinity is above the vertical detachment energy, by up to 0.21 eV in electronic energy, which a method's own lowest structures and states couldn't give. These are single points on ωB97X-D3(BJ)'s, so at least one of the two values is poor there.", "ωB97M-V": 2.5, "PBE0-D3(BJ)": 2.55, "r²SCAN-D4": 2.8, "B2GP-PLYP-D3(BJ)": 2.72, "CCSD(T)": 2.78}], "agreement": {"margin": 0.05, "all methods": {"on_each_member's_sign": {"agree": 3, "disagree": 0}, "on_each_pair's_order": {"agree": 2, "disagree": 1}}, "PBE0-D3(BJ) against ωB97M-V": {"on_each_member's_sign": {"agree": 3, "disagree": 0}, "on_each_pair's_order": {"agree": 2, "disagree": 0, "too_close_to_tell": 1}, "mean_difference": 0.0233, "mean_absolute_difference_as_percent_of_the_mean_size": 3.3, "mean_absolute_difference_in_changes_between_members_as_percent_of_their_mean_size": 7.7}, "r²SCAN-D4 against ωB97M-V": {"on_each_member's_sign": {"agree": 3, "disagree": 0}, "on_each_pair's_order": {"agree": 2, "disagree": 1}, "mean_difference": 0.163, "mean_absolute_difference_as_percent_of_the_mean_size": 8.4, "mean_absolute_difference_in_changes_between_members_as_percent_of_their_mean_size": 15.3}, "B2GP-PLYP-D3(BJ) against ωB97M-V": {"on_each_member's_sign": {"agree": 3, "disagree": 0}, "on_each_pair's_order": {"agree": 2, "disagree": 1}, "mean_difference": 0.187, "mean_absolute_difference_as_percent_of_the_mean_size": 9.6, "mean_absolute_difference_in_changes_between_members_as_percent_of_their_mean_size": 12.0}, "CCSD(T) against ωB97M-V": {"on_each_member's_sign": {"agree": 3, "disagree": 0}, "on_each_pair's_order": {"agree": 2, "disagree": 1}, "mean_difference": 0.227, "mean_absolute_difference_as_percent_of_the_mean_size": 11.7, "mean_absolute_difference_in_changes_between_members_as_percent_of_their_mean_size": 14.2}}}, {"quantity": "the peak of the total cross section for ionisation by electrons, in Å²", "methods_and_checks": ["The binary-encounter-Bethe (BEB) model, on PySCF's Hartree–Fock orbitals with its threshold moved to DFT's ionisation energy, or on G₀W₀'s levels from ωB97X-D3(BJ). Both have core potentials beyond Ne. On 1 measured peak cross section of a transition metal's compound, BEB on Hartree–Fock's levels is off by 0.30 Å² (2.0%), but that is too few to judge."], "members": [{"member": "IrH2", "BEB on Hartree–Fock's levels": 7.87, "BEB on G₀W₀'s levels": 8.93}, {"member": "IrHF", "note": "The quartet of IrHF lies too close to its doublet to be sure of its spin.", "BEB on Hartree–Fock's levels": 7.36, "BEB on G₀W₀'s levels": 8.6}, {"member": "IrF2", "BEB on Hartree–Fock's levels": 6.85, "BEB on G₀W₀'s levels": 8.43}], "agreement": {"BEB on G₀W₀'s levels against BEB on Hartree–Fock's levels": {"on_each_member's_sign": {"agree": 3, "disagree": 0}, "on_each_pair's_order": {"agree": 3, "disagree": 0}, "mean_difference": 1.29, "mean_absolute_difference_as_percent_of_the_mean_size": 17.6, "mean_absolute_difference_in_changes_between_members_as_percent_of_their_mean_size": 51.0}}}, {"quantity": "the mean static electronic polarisability, in Å³", "methods_and_checks": ["ωB97M-V without its VV10 term, in PySCF, with all electrons in x2c-TZVPPall and diffuse functions. The polarisability is the electronic part alone, from the dipole in small static fields. The check that follows covers only the members that are marked as within it. On 16 measured polarisabilities (of hydrides, halides, three metallocenes and OsO4), ωB97M-V is off by a mean of 0.31 Å³ (3.6%), which passes the limit of 6% that was set beforehand, as do its trends."], "members": [{"member": "IrH2", "ωB97M-V": 5.78}, {"member": "IrHF", "note": "The quartet of IrHF lies too close to its doublet to be sure of its spin.", "ωB97M-V": 5.71}, {"member": "IrF2", "ωB97M-V": 4.98}]}]}